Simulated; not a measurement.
{"series": "Cr in elemental metals, between the sites", "what_changes": "the host", "about": "These values are gathered from the members' own records, and the series may have further members that aren't given here. A pair of members is compared in the methods that have both. The methods disagree on it if two put it in opposite orders, each by more than any stated margin, and it's otherwise too close to tell if one is within that margin. Signs are counted likewise. A percentage is null where the mean size is within the margin. Agreement between methods doesn't show that they're right.", "quantities": [{"quantity": "the solution energy from the guest's element, in eV", "methods_and_checks": [{"for": ["Ti", "Zr", "Nb", "Hf", "Ta", "β-Ta", "β-W"], "about": "Calculated in the DFT code at 0 K, at r²SCAN's structures, which began from a learned potential's search. The other methods are single points. These solution energies haven't been checked against measurements."}, {"for": ["V"], "about": "The other methods are single points. These solution energies haven't been checked against measurements."}], "members": [{"member": "Ti", "r²SCAN": 2.35, "PBEsol": 1.94, "RPBE": 2.06, "optB86b-vdW": 1.89}, {"member": "V"}, {"member": "Zr", "r²SCAN": 2.36, "PBEsol": 2.03, "RPBE": 2.13, "optB86b-vdW": 2.04}, {"member": "Nb", "r²SCAN": 3.18, "PBEsol": 3.18, "RPBE": 2.99, "optB86b-vdW": 3.09}, {"member": "Hf", "r²SCAN": 2.96, "PBEsol": 2.57, "RPBE": 2.72, "optB86b-vdW": 2.58}, {"member": "Ta", "r²SCAN": 3.75, "PBEsol": 3.81, "RPBE": 3.51, "optB86b-vdW": 3.69}, {"member": "β-Ta", "r²SCAN": 2.75, "PBEsol": 2.41, "RPBE": 2.46, "optB86b-vdW": 2.34}, {"member": "β-W", "r²SCAN": 6.04, "PBEsol": 5.63, "RPBE": 5.51, "optB86b-vdW": 5.45}]}, {"quantity": "the migration barrier as an interstitial, along the easiest direction, in eV", "methods_and_checks": [{"for": ["Ti", "Zr", "Nb", "Hf", "Ta", "β-Ta", "β-W"], "about": "Calculated in the DFT code at 0 K, at r²SCAN's structures, which began from a learned potential's search. The other methods are single points. Fast diffusers' activation energies in Ti and Zr were on average 24% off the measured ones. That misses our mark for the values."}, {"for": ["V"], "about": "The other methods are single points. Fast diffusers' activation energies in Ti and Zr were on average 24% off the measured ones. That misses our mark for the values."}], "members": [{"member": "Ti", "note": "Its own record lists a doubt.", "r²SCAN": 0.07, "PBEsol": 0.13, "RPBE": 0.1, "optB86b-vdW": 0.15}, {"member": "V"}, {"member": "Zr", "r²SCAN": 0.18, "PBEsol": 0.14, "RPBE": 0.07, "optB86b-vdW": 0.09}, {"member": "Nb", "r²SCAN": 0.13, "PBEsol": 0.12, "RPBE": 0.12, "optB86b-vdW": 0.12}, {"member": "Hf", "r²SCAN": 0.15, "PBEsol": 0.15, "RPBE": 0.06, "optB86b-vdW": 0.11}, {"member": "Ta", "r²SCAN": 0.33, "PBEsol": 0.26, "RPBE": 0.3, "optB86b-vdW": 0.26}, {"member": "β-Ta", "r²SCAN": 1.26, "PBEsol": 1.25, "RPBE": 1.16, "optB86b-vdW": 1.24}, {"member": "β-W", "r²SCAN": 0.85, "PBEsol": 0.75, "RPBE": 0.78, "optB86b-vdW": 0.76}]}]}